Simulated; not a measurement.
{"formula": "CsIn2MoF8", "space_group": "P-1", "property": "relaxed structure and formation energy", "method": {"name": "r²SCAN+U (U = 2.7 eV on Mo)", "program": "dft", "known_error": "On oxides and halides with a U in our tests, it missed measured formation enthalpies by 0.03 eV per atom and volumes by 1% on average. Its competing phases and elements may have used any of our builds. Put on one zero, their energies agreed within 0.13 meV per atom in nine of ten, but about one magnetic run in fifty ended in another state."}, "notes": ["A learned potential took the relaxation's first steps, and DFT finished it. No distortion of lower symmetry was looked for, except any that an order of spins or orbitals brings, so the crystal may be unstable against one.", "The hull is built from a list of measured and predicted phases of these elements, in the same method. Most of those were relaxed by a learned potential and then loosely by DFT, which in a few left the potential's cell as it was.", "The energies of the metals with a U, and of O₂, F₂ and Cl₂, each have a shift that is fitted to measured formation enthalpies.", "In our tests on fluorides of Cr and Co, the method favoured the metal's higher valence by about 0.2 eV per metal atom, which bears on the energy above the hull.", "A label such as F1 counts that element's sites, in the structure's order.", "The formation energy is relative to bcc Cs, tetragonal In, Mo's fitted energy and F₂'s fitted energy.", "Our list of phases has no other structure of this formula, so none was compared.", "Its gap is called direct or indirect in the zone of the magnetic cell, which is twice as large as the crystal's primitive cell and folds its bands.", "The gap in r²SCAN+U may be too narrow, but a U on Mo or W can also open a gap in a crystal that is really a metal.", "r²SCAN+U can choose the wrong magnetic order, or give one to a crystal that really has none."], "caution": "Some of these results are doubtful; see the notes after them.", "structure": {"cell": {"a": 5.104, "b": 5.831, "c": 8.388, "alpha": 80.48, "beta": 86.92, "gamma": 77.93}, "sites": [["Cs", "1a", 0, 0, 0], ["In", "2i", 0.4145, 0.3998, 0.6448], ["Mo", "1b", 0, 0, 0.5], ["F", "2i", 0.0662, 0.2546, 0.6324], ["F", "2i", 0.1358, 0.7305, 0.688], ["F", "2i", 0.3574, 0.9648, 0.3712], ["F", "2i", 0.4424, 0.2984, 0.8813]], "relaxed_in": "r²SCAN+U (U = 2.7 eV on Mo)", "before_relaxation": {"source": "a calculated one from the Alexandria database", "space_group": "P-1", "cell": {"a": 5.169, "b": 5.985, "c": 8.379, "alpha": 80.69, "beta": 86.41, "gamma": 77.93}, "sites": [["Cs", "1a", 0, 0, 0], ["In", "2i", 0.4133, 0.4036, 0.6475], ["Mo", "1b", 0, 0, 0.5], ["F", "2i", 0.0668, 0.2577, 0.6304], ["F", "2i", 0.1391, 0.7347, 0.6909], ["F", "2i", 0.3603, 0.9578, 0.3686], ["F", "2i", 0.4362, 0.3033, 0.8872]]}}, "values": {"formation_energy_eV_per_atom": -2.691, "energy_above_hull_meV_per_atom": 64, "band_gap_eV": 3.51, "gap_is_direct": false, "least_direct_gap_eV": 3.54, "density_g_per_cm3": 4.21, "volume_Å3_per_atom": 20.06, "magnetic_order": "antiferromagnetic", "kind_of_order_is_decided_in_this_method": true, "net_moment_μB_per_formula_unit": 0.0, "dimensions_of_bonding": 3, "is_polar": false, "nearest_neighbours_Å": {"In–F": 1.98, "Mo–F": 2.06, "Cs–F": 3.13}, "neighbours": {"Cs": "8 F at 3.13 to 3.24 Å [2 more F at 3.65 Å]", "In": "4 F at 1.98 to 2.22 Å and 1 In at 2.70 Å [InF₄, all to one side, with angles of 85 to 170°]", "Mo": "6 F (2 at 2.06, 2 at 2.07 and 2 at 2.08 Å) [MoF₆ octahedron, angles 83 to 97°]", "F1 and F2": "1 Mo at 2.07 to 2.08 Å, 1 In at 2.14 to 2.21 Å (Mo–F–In 122 to 130°) and 1 Cs at 3.23 to 3.24 Å", "F3": "1 Mo at 2.06 Å and 1 In at 2.22 Å (Mo–F–In 118°)", "F4": "1 In at 1.98 Å and 2 Cs at 3.13 and 3.15 Å"}, "shortest_distances_of_other_pairs_Å": {"In–Mo": 3.67}, "lowest_mixture_of_other_formulas": [{"formula": "CsIn2F6", "space_group": "Cm", "share_of_atoms": 0.75, "formation_energy_eV_per_atom": -2.844, "structure_is_from": "our own calculations"}, {"formula": "MoF3", "space_group": "R-3c", "share_of_atoms": 0.222, "formation_energy_eV_per_atom": -2.795, "structure_is_from": "the Materials Project"}, {"formula": "Mo", "share_of_atoms": 0.028}], "energy_above_that_mixture_meV_per_atom": 64}, "notes_on_the_results": {"notes": ["The lowest orders that were compared lie within 1 meV per magnetic atom of each other, so in this method the crystal would order only below about 10 K, if at all, unless other pairs of spins couple more strongly.", "Through its 4 F, In shares corners with 3 Mo. Through its 6 F, Mo shares corners with 6 In. That count leaves out Cs.", "The lowest calculated mixture of competing phases rests on the fitted energy of Mo, with which that metal's compounds are usually off by 0.1 eV for each of its atoms, and seldom by over 0.3. Alloys and other metal-rich compounds of Mo are left out in r²SCAN+U, and one of them might lower the mixture.", "Occupations of the d shells' natural orbitals, out of 1 for each spin, with U = 2.7 eV on Mo: Mo, majority 0.99, 0.98 × 2, 0.24, 0.22 and minority 0.21, 0.19, 0.09, 0.08 × 2."]}, "run_times": {"relaxation_and_ground_state": ["The learned potential PET-MAD, first guess at the structure, which DFT may not use (12 atoms): 13 s on 4 vCPUs (AMD EPYC).", "r²SCAN+U single point, 11 runs: from 10 s (12 atoms, 24 k-points, light settings) to 37 s (24 atoms, 12 k-points, spin-polarised, light settings) on 4 vCPUs (Intel Xeon), summing to 4.0 min.", "r²SCAN+U single point, 4 runs (spin-polarised): from 10 s (24 atoms, 16 k-points, light settings) to 29 s (24 atoms, 96 k-points) on 16 vCPUs, summing to 64 s.", "r²SCAN+U relaxation (12 atoms, 40 k-points, spin-polarised, 8 steps): 28 s on 16 vCPUs (Intel Xeon).", "r²SCAN+U single point with band energies, 2 runs (24 atoms, 96 k-points, spin-polarised): 66 s (bands at 29 k-points) and 75 s (bands at 85 k-points) on 16 vCPUs (Intel Xeon).", "Together these used 79 vCPU-minutes."]}}